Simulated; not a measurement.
{"formula": "C8H4O4Sn", "space_group": "C2", "property": "Seebeck coefficient against doping and temperature", "of": {"carriers": "electrons"}, "method": {"name": "Boltzmann equation at a constant relaxation time, on HSE06's bands with spin–orbit coupling, as our own script fitted them to its levels and r²SCAN's", "program": "The DFT code and BoltzTraP2 26.3.1", "known_error": "In our only tests with gaps over 1 eV in r²SCAN, on three oxides and TiCoSb, whose gaps reach 2.2 eV, it fell short of all 14 measured coefficients, typically by a third. Our checks add no k-points between the lines that a note describes, so a value can occasionally be off by several times what they show, above all where many bands cross near an edge, as in a supercell."}, "notes": ["Each mass is that of one parabolic band with as many electrons and the same conductivity or Seebeck coefficient.", "While one sign of carrier conducts, the coefficient depends on how the relaxation time changes with energy, and not on its length. The second set of values has scattering in proportion to the density of states, which in doped crystals missed measurements by more, nearly always falling short, and sometimes had the wrong sign.", "The highest power factor is sought among the dopings of 10¹⁷ to 10²¹ per cm³ that give the coefficient the carriers' own sign, and leave the Fermi level within 0.5 eV of the gap.", "Doping only moves the Fermi level in the static crystal's bands, which is crude at 10²¹ per cm³. Phonon drag and polarons are left out, and whether the crystal can be so doped or so heated isn't calculated.", "The remaining notes are on the crystal's structure and ground state.", "The gap in r²SCAN+rVV10 is typically 20 to 30% too narrow, by our tests."], "caution": "Some of these results are doubtful; see the notes after them.", "values": {"net_doping_per_cm3": [1e+18, 1e+19, 1e+20, 1e+21], "seebeck_coefficient_microvolt_per_K": {"300 K": [-654, -456, -258, -62], "600 K": [-707, -508, -310, -114], "900 K": [-738, -539, -341, -143]}, "seebeck_coefficient_with_scattering_by_density_of_states_microvolt_per_K": {"300 K": [-656, -458, -266, -74], "600 K": [-708, -509, -310, -99], "900 K": [-727, -529, -330, -123]}, "seebeck_coefficient_by_axis_microvolt_per_K": {"best conducting": {"300 K": [-666, -468, -269, -65], "600 K": [-713, -515, -316, -116], "900 K": [-741, -542, -344, -144]}, "second": {"300 K": [-597, -399, -198, -3], "600 K": [-652, -453, -255, -79], "900 K": [-704, -506, -309, -137]}, "third": {"300 K": [-585, -386, -186, null], "600 K": [-643, -444, -246, null], "900 K": [-688, -490, -292, null]}}, "conductivity_over_relaxation_time_1e18_per_ohm_m_s": {"300 K": [0.0099, 0.099, 0.97, 8.0], "600 K": [0.0084, 0.084, 0.83, 7.4], "900 K": [0.0074, 0.074, 0.74, 6.6]}, "conductivity_over_relaxation_time_by_axis_1e18_per_ohm_m_s": {"best conducting": {"300 K": [0.025, 0.25, 2.5, 23], "600 K": [0.023, 0.23, 2.3, 21], "900 K": [0.021, 0.21, 2.0, 19]}, "second": {"300 K": [0.0036, 0.035, 0.32, 1.1], "600 K": [0.0019, 0.019, 0.18, 1.0], "900 K": [0.0013, 0.013, 0.13, 0.94]}, "third": {"300 K": [0.0013, 0.013, 0.11, null], "600 K": [0.00065, 0.0064, 0.06, null], "900 K": [0.00043, 0.0043, 0.041, null]}}, "fermi_level_above_the_conduction_band_bottom_eV": {"300 K": [-0.14, -0.08, -0.02, 0.09], "600 K": [-0.33, -0.21, -0.08, 0.08], "900 K": [-0.53, -0.35, -0.17, 0.05]}, "conductivity_mass_in_electron_masses": {"300 K": [2.8, 2.8, 2.9, 3.5], "600 K": [3.3, 3.3, 3.4, 3.8], "900 K": [3.8, 3.8, 3.8, 4.2]}, "seebeck_mass_in_electron_masses": {"300 K": [3.5, 3.5, 3.4, 2.1], "600 K": [2.6, 2.6, 2.6, 2.1], "900 K": [2.2, 2.2, 2.2, 1.9]}, "highest_power_factor_over_relaxation_time_1e10_W_per_m_K2_s": {"300 K": 7.6, "600 K": 12, "900 K": 14}, "doping_at_that_power_factor_per_cm3": {"300 K": 3e+20, "600 K": 4e+20, "900 K": 6e+20}, "seebeck_coefficient_at_that_power_factor_microvolt_per_K": {"300 K": -179, "600 K": -181, "900 K": -185}, "gap_of_these_bands_eV": 3.42}, "structure": {"cell": {"a": 14.114, "b": 4.783, "c": 12.671, "beta": 118.56}, "sites": [["Sn", "4c", 0.1362, -0.0147, 0.045], ["H", "4c", 0.0849, 0.0389, 0.6417], ["H", "4c", 0.0999, 0.2273, 0.473], ["H", "4c", 0.2079, 0.6442, 0.296], ["H", "4c", 0.247, 0.0349, 0.4395], ["C", "4c", 0.0199, 0.3993, 0.1557], ["C", "4c", 0.02, 0.9506, 0.6536], ["C", "4c", 0.0401, 0.6277, 0.244], ["C", "4c", 0.0428, 0.739, 0.7377], ["C", "4c", 0.0839, 0.057, 0.4101], ["C", "4c", 0.1445, 0.7332, 0.3102], ["C", "4c", 0.1572, 0.6424, 0.8043], ["C", "4c", 0.1663, 0.9492, 0.3916], ["O", "4c", 0.0736, 0.2927, 0.8946], ["O", "4c", 0.0969, 0.3326, 0.1366], ["O", "4c", 0.1935, 0.4832, 0.7549], ["O", "4c", 0.2189, 0.742, 0.9101]], "relaxed_in": "r²SCAN+rVV10", "starting_structure": "a measured one from the Crystallography Open Database"}, "ground_state": {"method": "r²SCAN+rVV10", "program": "dft", "energy_above_hull_meV_per_atom": 233, "magnetic_order": "none"}, "notes_on_the_results": {"notes": ["The bands are r²SCAN's, corrected by a fit to HSE06's own levels at 36 k-points. Near the edges the fit misses a point that is left out of it by about 1 meV, on average.", "The bands have a gap of 3.42 eV, against a gap of 2.64 eV in r²SCAN with spin–orbit coupling.", "Within 0.3 eV of their bottom, the conduction bands have minima at the zone-boundary point k = (0.5, 0.5, −0.5) (2 valleys) and at a point near k = (0, 0.5, 0) (2 valleys, 0.17 eV higher). Here k is in the reciprocal axes of the conventional cell. Valleys with a barrier of under 15 meV between them count as one. Where two bands cross, the interpolation can make the crossing look like a valley.", "The sums count the calculated bands' states within 1.2 eV of the band edges, with BoltzTraP2's limit on the Fermi function's argument (fd._FD_XMAX) set to 60. For the second set, our script finds the mean squared velocity at each energy in bins of 0.005 meV, on up to eight randomly shifted k-meshes.", "BoltzTraP2 interpolated the bands from 1,337 k-points that symmetry leaves distinct, and misses further points near the edges by about 1 meV. The crystal's lattice planes lie up to 11.1 Å apart, so each k-point near a band edge was put on a line of 16 across the zone, at right angles to those planes. As a check, the sums were repeated with lines of half as many, and with a Fourier series that is smoother from one line to the next, each time with other random shifts. That changes the given tables of Seebeck coefficients and conductivities by 1% or less, with a coefficient's size taken as at least 86 μV/K and at most 500. The values along an axis are null wherever it conducts under 2% as well as the best, since the fit's errors of a few meV can exceed the bands' own dispersion along it.", "The values without an axis are for grains of all orientations side by side. In so low a symmetry the axes are the conductivity's principal ones, which are found anew at each doping and temperature. It can conduct under 5% as well along the second and along the third as it does at best, so the coefficient there is of little use."]}, "run_times": {"this_property": ["r²SCAN single point (34 atoms, 30 k-points): 20 s on 4 vCPUs (AMD EPYC).", "r²SCAN single point (34 atoms, 108 k-points): 15 s on 16 vCPUs (AMD EPYC).", "r²SCAN single point with band energies, 3 runs (34 atoms, 30 k-points): from 12 s (bands at 15 k-points) to 20 s (bands at 65 k-points) on 16 vCPUs (AMD EPYC), summing to 47 s.", "r²SCAN+SOC single point with band energies, 5 runs (34 atoms, 30 k-points): from 19 s (bands at 6 k-points) to 1.9 min (bands at 73 k-points) on 16 vCPUs, summing to 5.3 min.", "Gaussian-process model of a hybrid's correction to the bands, 3 runs: 2 s each on 4 vCPUs (AMD EPYC), summing to 6 s.", "HSE06+SOC single point with band energies, 3 runs (34 atoms, 15 k-points, light settings): from 2.6 min (bands at 12 k-points) to 3.5 min (bands at 9 k-points) on 32 vCPUs (Intel Xeon), summing to 9.2 min.", "r²SCAN+SOC single point with band energies, 12 runs (34 atoms, 30 k-points, bands at 99 k-points): 2.2 to 5.2 min each on 16 vCPUs (Intel Xeon), summing to 43 min.", "BoltzTraP2, band interpolation and Boltzmann transport, 3 runs (34 atoms, 20 bands): from 25 s (677 irreducible k-points) to 39 s (1,337 irreducible k-points) on 4 vCPUs (AMD EPYC), summing to 1.7 min.", "BoltzTraP2, band interpolation and search for valleys (34 atoms, 20 bands, 155 irreducible k-points): 4 s on 4 vCPUs (AMD EPYC).", "Together these used 18 vCPU-hours."]}}